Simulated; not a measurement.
{"formula": "RbLiBeH4", "space_group": "P2_1/m", "property": "Bader charges", "method": {"name": "r²SCAN, with Bader's analysis of the density", "program": "our DFT code", "known_error": "In our tests on over 100 crystals, our DFT code's and VASP's mean charges of an element differed by 0.01 e in the median, and by about 0.3 e at most, in perchlorates, where our DFT code's match a calculation with all the electrons."}, "notes": ["A Bader charge is not an oxidation state: in a salt it's usually smaller, and in an alloy it also counts how the atoms share the space.", "Our own script averages the atoms' charges, and gives any maximum of the density on a bond between two like atoms of a non-metal or metalloid to those atoms.", "The remaining notes are on the crystal's structure and ground state.", "The gap in r²SCAN is typically 20 to 30% too narrow, by our tests."], "structure": {"cell": {"a": 4.618, "b": 5.383, "c": 7.218, "beta": 104.93}, "sites": [["Rb", "2e", 0.236, 0.25, 0.1271], ["Li", "2e", 0.8384, 0.25, 0.5136], ["Be", "2e", 0.3589, 0.25, 0.6916], ["H", "2e", 0.4465, 0.25, 0.518], ["H", "2e", 0.6041, 0.25, 0.8594], ["H", "4f", 0.1656, 0.0331, 0.6894]], "relaxed_in": "r²SCAN", "starting_structure": "a calculated one from the Alexandria database"}, "values": {"mean_charges_e": {"Rb": 0.81, "Li": 0.89, "Be": 1.61, "H": -0.83}, "mean_basin_volumes_Å3": {"Rb": 26.5, "Li": 3.9, "Be": 2.2, "H": 13.5}}, "ground_state": {"method": "r²SCAN", "program": "our DFT code", "energy_above_hull_meV_per_atom": 14, "magnetic_order": "none"}, "run_times": {"this_property": ["Our DFT code, r²SCAN single point with Bader charges (14 atoms, 224 k-points): 21 s on 4 vCPUs (Intel Xeon)."]}}